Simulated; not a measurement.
{"material": "amorphous Ge₄₉Te₃₃Se₁₈", "family": "infrared chalcogenide glasses", "design": {"base": "Ge", "second": "Te", "second_percent": 33, "third": "Se", "third_percent": 18, "fourth": null, "fourth_percent": 0}, "nominal_atomic_percent": {"Ge": 49.0, "Se": 18.0, "Te": 33.0}, "method": "One cell of this glass, which learned potentials quenched from the melt and DFT then relaxed. One cell's values scatter about the glass's. The melts were cooled under a load, which was chosen to bring six trial glasses near their measured densities. So fast a quench leaves more disorder than a real glass has, and the composition may really crystallise or unmix. The cells were relaxed in r²SCAN+rVV10 at one k-point, without spin, first by VASP and then more tightly by our DFT code, which moved this cell's atoms by up to 0.83 Å. The density, the neighbours, the spectrum and HSE06's levels are our DFT code's, of the cells as it left them. The moduli, the formation energy and any dielectric constant are VASP's, of the cells as VASP had left them. A cell counts as relaxed if no force is over 0.15 eV/Å. A learned potential proposes how the ions follow a strain or a field, and directions in which it slides are pinned. That can leave one cell's modulus a fifth too high. The moduli are Voigt's averages, an upper bound. Neighbours are counted within 0.4 Å of the sum of their covalent radii but not across four-membered rings, and their means are over the atoms. The mean bond length averages each kind of bond's median. The formation energy is from the elements' crystals and molecules, whose runs had their own cutoff and k-meshes, with no correction. The electrons' responses are plain r²SCAN's. The spectrum is our DFT code's, of independent electrons on a 2×2×2 mesh, with the empty bands raised by HSE06's shift. Tauc's line is fitted where α is 100,000 to 400,000 per cm. The index is at 1550 nm, from that spectrum alone. The index leaves out the defects' absorption, below the Tauc gap or under 0.25 eV in r²SCAN. A nearly gapless cell's index can be a fifth from the others'. In plain r²SCAN this cell's gap is 0.50 eV at Γ, but 0.21 eV on the spectrum's mesh, so a gap at Γ overstates its band gap.", "check_against_measurements": {"summary": "Against measurements on chalcogenide films and glasses, this method's mean error, and its root-mean-square error in a change, were: density 3% low and 4% (32 cases, and 1 with no value); Young's modulus 14% low and 20% (32 cases); index 7% high and 11% (18 cases); dielectric constant κ 4% high and 24% (8 cases, and 2 with no value); Tauc gap 22% low and 29% (27 cases). Over amorphous materials of all sorts, they were 1% high and 2% for 50 bond lengths, and 1% high and 13% for 53 coordination numbers. Between like materials the Tauc gap did no better than predicting no change. There were too few cases to judge dielectric constant κ. No formation energy or thermal conductivity was compared. The check didn't have our DFT code's relaxation, spectra and levels, so the errors with those are untested.", "properties": {"density": {"bar": "met", "least_change_taken_as_resolved": "10%"}, "Young's modulus": {"bar": "missed, with an error in a change of 20%, against a bar of 13% and 44% for predicting no change", "least_change_taken_as_resolved": "22%"}, "refractive index": {"bar": "missed, with an error in a change of 11%, against a bar of 3.5% and 22% for predicting no change", "least_change_taken_as_resolved": "13%"}, "mean bond length": {"bar": "missed, with an error in a change of 2.7% among films, against a bar of 2% and 22% for predicting no change", "least_change_taken_as_resolved": "4%"}, "mean coordination number": {"bar": "missed, with an error in a change of 13% (15% among films), against a bar of 10% and 69% for predicting no change", "least_change_taken_as_resolved": "17%"}}, "failed": {"Tauc gap, between like materials": "an error in a change of 29%, against a bar of 9% and 24% for predicting no change"}}, "atoms_in_the_cell": {"Ge": 49, "Se": 18, "Te": 33}, "density_g_per_cm3": 5.147, "youngs_modulus_gpa": null, "mean_coordination": 3.02, "mean_bond_length_angstrom": 2.586, "formation_energy_ev_per_atom": -0.001, "refractive_index": 4.25, "tauc_gap_ev": 0.441, "bulk_modulus_gpa": null, "shear_modulus_gpa": null, "hse06_gap_between_levels_at_gamma_ev": 0.735, "failures": ["It gave no response to a field. As VASP had left it, its gap in r²SCAN is under 0.25 eV on the spectrum's finer mesh, which is too narrow for a finite field, and its response is left out."], "structure_from_the_learned_potential": {"cubic_cell_side_angstrom": 14.41, "positions_angstrom": {"Ge": [[0.084, 0.015, 1.83], [0.355, 1.998, 9.239], [12.785, 1.304, 0.536], [13.562, 3.209, 3.763], [13.075, 4.246, 5.953], [4.126, 12.026, 13.507], [14.258, 10.913, 3.252], [10.589, 0.213, 0.229], [11.188, 11.293, 9.001], [9.884, 12.455, 13.534], [2.842, 7.728, 8.635], [12.274, 10.162, 12.222], [13.591, 8.16, 6.827], [5.062, 0.856, 7.829], [2.776, 6.764, 11.813], [14.3, 8.803, 12.765], [9.221, 12.178, 5.647], [2.377, 5.979, 4.855], [6.269, 6.716, 3.325], [4.184, 12.049, 3.406], [5.444, 7.175, 11.023], [7.26, 10.497, 2.817], [1.076, 8.383, 10.511], [5.698, 14.029, 3.599], [8.959, 1.278, 7.516], [1.421, 0.521, 5.951], [6.283, 13.302, 12.587], [11.051, 3.418, 7.31], [1.567, 9.34, 0.258], [4.359, 5.113, 6.329], [6.891, 12.926, 5.543], [13.735, 5.463, 11.234], [4.704, 11.098, 10.21], [9.72, 3.955, 12.122], [7.276, 14.377, 1.618], [5.211, 2.672, 6.066], [8.574, 4.61, 6.632], [8.641, 8.63, 12.07], [11.734, 4.161, 10.643], [7.103, 5.721, 14.052], [0.192, 5.353, 0.911], [2.579, 14.386, 1.158], [9.164, 1.693, 13.163], [0.924, 12.812, 10.376], [9.861, 12.562, 10.978], [0.997, 3.536, 13.69], [3.308, 13.122, 9.512], [7.982, 4.763, 10.502], [10.572, 9.132, 4.925]], "Se": [[13.041, 6.734, 13.104], [8.016, 8.169, 2.648], [9.782, 11.141, 3.577], [13.402, 12.291, 1.499], [7.053, 13.844, 7.807], [7.541, 12.371, 0.193], [7.234, 3.659, 8.528], [1.555, 4.51, 11.469], [14.022, 6.85, 9.358], [1.973, 12.992, 13.637], [13.007, 6.451, 5.074], [7.815, 7.111, 9.995], [3.652, 13.461, 7.097], [11.063, 9.227, 10.373], [3.888, 5.482, 8.669], [3.47, 10.176, 12.046], [12.202, 2.218, 9.297], [9.502, 5.845, 13.594]], "Te": [[10.803, 13.945, 6.533], [9.611, 0.431, 2.613], [6.615, 6.49, 5.966], [9.233, 10.107, 7.277], [13.656, 1.879, 12.591], [4.393, 10.51, 1.338], [0.66, 10.531, 9.019], [4.335, 1.047, 10.309], [10.837, 5.677, 8.706], [14.264, 13.975, 8.095], [10.591, 10.062, 14.302], [6.607, 4.534, 1.924], [12.889, 10.588, 5.518], [0.122, 8.518, 2.361], [12.073, 3.613, 1.604], [1.822, 12.091, 4.587], [6.7, 1.764, 14.182], [7.694, 2.423, 5.182], [5.846, 4.42, 12.099], [7.253, 11.106, 11.09], [13.495, 0.619, 4.188], [3.183, 2.267, 14.215], [4.025, 1.6, 3.964], [0.987, 3.398, 6.949], [2.609, 6.824, 0.043], [3.872, 7.663, 3.358], [5.114, 9.092, 8.632], [8.859, 0.584, 10.804], [12.552, 12.757, 11.83], [1.513, 3.8, 2.831], [1.861, 8.355, 6.272], [5.639, 10.599, 5.186], [6.279, 8.139, 13.589]]}}, "structure_relaxed_by_dft": {"cubic_cell_side_angstrom": 14.366, "positions_angstrom": {"Ge": [[0.119, 0.114, 1.582], [0.583, 1.902, 9.13], [12.665, 1.44, 0.518], [13.568, 3.129, 3.696], [13.121, 3.969, 5.984], [4.1, 12.011, 13.496], [13.531, 11.344, 3.376], [10.584, 0.152, 0.14], [10.977, 11.162, 8.878], [9.655, 12.494, 13.367], [2.827, 7.214, 8.749], [12.064, 10.316, 12.254], [13.842, 7.668, 6.882], [5.172, 0.801, 7.665], [2.76, 7.043, 11.779], [14.048, 9.089, 12.96], [9.212, 12.049, 5.657], [2.34, 5.715, 4.872], [6.15, 6.758, 3.152], [4.119, 11.916, 3.472], [5.418, 6.837, 10.876], [7.334, 10.55, 2.902], [0.993, 8.708, 10.921], [5.64, 13.89, 3.509], [9.103, 1.271, 7.474], [1.716, 0.157, 5.713], [6.176, 13.255, 12.507], [11.151, 3.207, 7.378], [1.155, 9.662, 0.599], [4.498, 4.939, 6.148], [6.91, 12.858, 5.437], [13.675, 5.68, 11.15], [4.481, 10.927, 10.124], [9.787, 3.987, 12.184], [7.28, 14.229, 1.612], [5.425, 2.567, 5.875], [8.753, 4.582, 6.42], [8.441, 8.766, 11.955], [11.955, 3.948, 10.853], [7.101, 5.68, 13.868], [0.107, 5.602, 0.929], [2.603, 0.188, 0.927], [9.155, 1.748, 13.175], [0.832, 12.96, 10.219], [9.836, 12.712, 10.837], [0.998, 3.85, 13.618], [3.279, 13.189, 9.53], [8.423, 4.841, 10.24], [10.229, 8.731, 5.632]], "Se": [[12.951, 6.873, 13.099], [7.801, 8.221, 2.328], [9.917, 10.619, 3.898], [13.522, 12.336, 1.129], [7.122, 13.714, 7.713], [7.407, 12.267, 0.13], [7.476, 3.66, 8.365], [1.54, 4.794, 11.326], [13.701, 7.396, 9.512], [2.04, 13.146, 13.365], [12.819, 6.24, 5.275], [7.892, 7.175, 9.908], [3.726, 13.313, 7.102], [10.805, 9.243, 10.493], [4.236, 5.187, 8.51], [3.476, 10.072, 12.148], [12.384, 2.094, 9.32], [9.514, 5.912, 13.594]], "Te": [[10.903, 13.733, 6.5], [9.677, 0.067, 2.574], [6.676, 6.43, 5.741], [8.76, 10.217, 7.525], [13.632, 2.08, 12.554], [4.445, 10.464, 1.367], [1.103, 10.547, 9.045], [4.485, 1.172, 10.113], [10.865, 5.45, 8.757], [14.319, 13.913, 7.83], [10.47, 10.232, 14.333], [6.496, 4.557, 1.809], [12.57, 9.885, 6.45], [13.983, 8.846, 2.641], [11.853, 3.602, 1.759], [1.709, 11.963, 4.537], [6.701, 1.715, 14.203], [7.948, 2.3, 5.089], [6.151, 4.196, 11.928], [7.019, 11.111, 10.946], [13.564, 0.548, 4.004], [3.168, 2.472, 13.965], [4.146, 1.622, 3.777], [1.071, 3.671, 7.12], [2.327, 7.103, 0.158], [3.713, 7.629, 3.415], [5.018, 8.801, 8.701], [8.924, 0.837, 10.71], [12.414, 12.857, 11.732], [1.506, 3.8, 2.693], [2.005, 8.121, 6.325], [5.668, 10.478, 5.2], [5.983, 7.972, 13.38]]}}, "structure_as_vasp_had_left_it": {"cubic_cell_side_angstrom": 14.4, "positions_angstrom": {"Ge": [[0.08, 0.032, 1.725], [0.558, 1.942, 9.189], [12.731, 1.354, 0.527], [13.634, 3.159, 3.698], [13.175, 4.107, 5.925], [4.102, 12.011, 13.523], [14.046, 10.999, 3.382], [10.586, 0.176, 0.164], [11.034, 11.239, 8.975], [9.672, 12.51, 13.461], [2.782, 7.313, 8.788], [12.079, 10.256, 12.308], [13.569, 7.899, 6.813], [5.168, 0.864, 7.718], [2.722, 7.002, 11.765], [14.035, 8.989, 13.025], [9.208, 12.129, 5.625], [2.354, 5.854, 4.917], [6.221, 6.818, 3.227], [4.114, 11.98, 3.459], [5.373, 6.946, 10.87], [7.238, 10.628, 2.876], [0.866, 8.587, 10.948], [5.641, 13.966, 3.553], [9.097, 1.282, 7.473], [1.557, 0.396, 5.842], [6.196, 13.293, 12.532], [11.211, 3.269, 7.308], [1.39, 9.494, 0.412], [4.507, 5.068, 6.218], [6.877, 12.889, 5.49], [13.67, 5.643, 11.305], [4.54, 10.972, 10.127], [9.804, 4.002, 12.148], [7.242, 14.346, 1.61], [5.377, 2.645, 5.926], [8.747, 4.616, 6.537], [8.451, 8.745, 11.942], [11.846, 4.136, 10.685], [7.09, 5.754, 13.943], [0.194, 5.442, 0.955], [2.562, 0.015, 1.065], [9.204, 1.752, 13.146], [0.863, 12.932, 10.334], [9.894, 12.711, 10.928], [1.029, 3.687, 13.659], [3.289, 13.203, 9.552], [8.133, 4.778, 10.436], [10.499, 9.025, 5.151]], "Se": [[12.957, 6.787, 13.277], [7.887, 8.308, 2.446], [9.891, 10.991, 3.649], [13.382, 12.291, 1.446], [7.129, 13.803, 7.747], [7.411, 12.331, 0.177], [7.449, 3.626, 8.443], [1.501, 4.709, 11.39], [13.807, 7.195, 9.568], [1.936, 12.966, 13.59], [13.086, 6.3, 4.982], [7.905, 7.11, 9.911], [3.684, 13.45, 7.132], [10.902, 9.238, 10.459], [4.171, 5.256, 8.575], [3.488, 10.115, 12.133], [12.383, 2.188, 9.332], [9.504, 5.905, 13.593]], "Te": [[10.878, 13.802, 6.538], [9.626, 0.289, 2.57], [6.742, 6.51, 5.83], [9.029, 10.13, 7.366], [13.63, 2.003, 12.595], [4.439, 10.473, 1.383], [0.986, 10.508, 9.133], [4.479, 1.152, 10.19], [10.924, 5.561, 8.619], [14.291, 13.938, 7.975], [10.404, 10.171, 14.332], [6.55, 4.619, 1.857], [12.865, 10.327, 5.798], [0.062, 8.605, 2.567], [11.958, 3.567, 1.721], [1.766, 12.014, 4.72], [6.732, 1.782, 14.173], [7.895, 2.36, 5.128], [5.991, 4.277, 12.023], [7.081, 11.143, 10.957], [13.543, 0.579, 4.115], [3.175, 2.246, 14.015], [4.089, 1.621, 3.851], [1.121, 3.474, 6.992], [2.446, 6.944, 0.103], [3.809, 7.7, 3.475], [5.041, 8.855, 8.672], [8.987, 0.785, 10.693], [12.483, 12.81, 11.866], [1.57, 3.704, 2.728], [1.839, 8.171, 6.397], [5.613, 10.525, 5.248], [6.036, 8.073, 13.415]]}}, "electronic_dielectric_constant": null, "static_dielectric_constant": null, "notes_on_the_results": {"why_null": "Values of youngs_modulus_gpa, bulk_modulus_gpa and shear_modulus_gpa that aren't known to be sound are left out."}, "run_times": ["melt and quench on a learned NEP in LAMMPS, and an anneal on PET-MAD-S 1.6, 6 runs (100 atoms): 792 to 1,772 s each on 4 vCPUs (AMD EPYC, Intel Xeon).", "r²SCAN+rVV10 relaxation in our DFT code, 5 runs (100 atoms): 73 to 191 s each on 8 vCPUs (AMD EPYC).", "r²SCAN optical spectrum and HSE06 levels in our DFT code, 5 runs (100 atoms): 103 to 181 s each on 16 vCPUs (AMD EPYC, Intel Xeon)."]}